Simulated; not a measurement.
{"formula": "ZrIrIn5", "space_group": "P4/mmm", "property": "electric field gradients and quadrupole couplings", "method": {"name": "r²SCAN", "program": "dft", "known_error": "These runs use's own PAW data, which differ from the ground state's."}, "notes": ["The gradients are for atoms at rest. Vzz is the tensor's principal value of largest size. A coupling is the size of eQVzz/h, for the isotope's tabulated quadrupole moment Q (Stone, IAEA, INDC(NDS)-0833, 2021). A site's number counts its element's sites in the structure's order.", "Spin–orbit coupling is left out, which can move the gradients at and beside Ir and In. In our tests it moved some heavy elements' by next to nothing, and Bi's in Bi₂Se₃ by over half.", "At Zr, In1 and In2, a coarser mesh of k-points may change the gradient by up to a quarter, or by 0.04 × 10²¹ V/m² where it is small."], "values": {"sites": {"Zr": {"Vzz_1e21_V_per_m2": -2.09, "asymmetry": 0.0, "isotope": "91Zr", "quadrupole_coupling_size_MHz": 8.89, "highest_NQR_line_MHz": 2.67}, "Ir": {"Vzz_1e21_V_per_m2": 6.31, "asymmetry": 0.0, "Vzz_axis": "along c", "isotope": "191Ir", "quadrupole_coupling_size_MHz": 125, "highest_NQR_line_MHz": 62.3}, "In1": {"Vzz_1e21_V_per_m2": 6.9, "asymmetry": 0.0, "isotope": "115In", "quadrupole_coupling_size_MHz": 129, "highest_NQR_line_MHz": 21.5}, "In2": {"Vzz_1e21_V_per_m2": 21.6, "asymmetry": 0.49, "isotope": "115In", "quadrupole_coupling_size_MHz": 404, "highest_NQR_line_MHz": 66.0}}}, "structure": {"cell": {"a": 4.573, "c": 7.307}, "sites": [["Zr", "1a", 0, 0, 0], ["Ir", "1b", 0, 0, 0.5], ["In", "1c", 0.5, 0.5, 0], ["In", "4i", 0, 0.5, 0.2947]], "relaxed_in": "r²SCAN", "starting_structure": "a calculated one from the Alexandria database"}, "ground_state": {"method": "r²SCAN", "program": "dft", "energy_above_hull_meV_per_atom": 34, "magnetic_order": "none"}, "notes_on_the_results": {"notes": ["By Löwdin's projections in the DFT code, Ir's d orbitals hold 8.28 electrons, and dxy + dx²−y² − (dxz + dyz)/2 − dz² is 0.00, with z along the axis of Vzz. These counts move charge from anions to cations, so they compare only between sites with like neighbours, and to about 0.03 electron. A positive imbalance makes Vzz more positive, but uneven p orbitals, which aren't counted, often outweigh it.", "The gradient at Ir is less sure than the known error says."]}, "run_times": {"this_property": ["r²SCAN single point with electric field gradients (7 atoms, 2,592 k-points): 29 s on 4 vCPUs (Intel Xeon).", "r²SCAN single point with electric field gradients on a coarser k-mesh as a check (7 atoms, 1,210 k-points): 16 s on 4 vCPUs (Intel Xeon).", "r²SCAN single point (7 atoms, 576 k-points): 17 s on 4 vCPUs (AMD EPYC).", "Together these used 4.1 vCPU-minutes."]}}